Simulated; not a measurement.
{"formula": "NiRh2Pt", "space_group": "P4/mmm", "property": "band gap", "method": {"name": "HSE06, without phonons or spin–orbit coupling", "program": "dft", "known_error": "In our tests HSE06 closed several narrow gaps, of up to 0.3 eV, and an optical one of 0.75 eV. A zero can also be false where the real crystal has a lower symmetry."}, "notes": ["The remaining notes are on the crystal's structure and ground state.", "r²SCAN can give a metal moments that are too large, or that the real one lacks, and can choose the wrong order."], "structure": {"cell": {"a": 3.765, "c": 3.811}, "sites": [["Ni", "1a", 0, 0, 0], ["Rh", "2e", 0, 0.5, 0.5], ["Pt", "1c", 0.5, 0.5, 0]], "relaxed_in": "r²SCAN", "starting_structure": "a calculated one from the Alexandria database"}, "values": {"band_gap_eV": 0.0}, "ground_state": {"method": "r²SCAN", "program": "dft", "energy_above_hull_meV_per_atom": 32, "band_gap_eV": 0.0, "band_gap_with_spin_orbit_eV": 0.0, "magnetic_order": "ferromagnetic"}, "notes_on_the_results": {"notes": ["Neither spin has a gap at the Fermi level in HSE06."]}, "run_times": {"this_property": ["HSE06 single point with band energies (4 atoms, 250 k-points, bands at 10 k-points, spin-polarised): 17 s on 16 vCPUs (AMD EPYC).", "HSE06 single point (4 atoms, 250 k-points, spin-polarised): 17 s on 16 vCPUs (AMD EPYC).", "Together these used 9.1 vCPU-minutes."]}}